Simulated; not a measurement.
{"formula": "Ag2Si2O5", "space_group": "Pbcn", "property": "refractive index and optical absorption", "method": {"name": "r²SCAN by independent particles, moved to HSE06's gap, without excitons, local fields, phonons or spin–orbit coupling", "program": "dft", "known_error": "In our tests on 54 crystals with direct gaps over 1.2 eV, it missed the refractive index measured below the gap by 3% on average, while Abbe numbers were about a quarter too high, and absorption near the edge was often only half the measured."}, "notes": ["The onsets share the error of HSE06's gap. In our tests on 80 compounds of Cu or Ag, HSE06 missed the measured gap by 0.35 eV on average, and was usually too narrow.", "The remaining notes are on the crystal's structure and ground state.", "A crystal with this formula and space group has been made, but this one began from another, predicted structure, and needn't have the same arrangement of atoms.", "r²SCAN puts Cu's and Ag's filled d levels too high, so such a compound's gap is typically 0.8 to 1.5 eV too narrow, and can close."], "values": {"refractive_index_at_long_wavelengths": 1.75, "electronic_permittivity": 3.05, "refractive_index_at_589_nm": 1.78, "refractive_index_at_589_nm_by_polarisation": {"along a": 1.77, "along b": 1.81, "along c": 1.75}, "birefringence_at_long_wavelengths": 0.053, "birefringence_at_589_nm": 0.064, "abbe_number": 30, "onset_of_direct_absorption_at_1_per_μm_eV": 3.42, "onset_above_band_gap_eV": 0.55, "onset_of_direct_absorption_at_10_per_μm_eV": 5.38, "direct_absorption_at_589_nm_per_μm": 0, "efficiency_of_an_ideal_solar_cell_0.5_μm_thick_by_direct_absorption_percent": 1.7}, "structure": {"cell": {"a": 6.343, "b": 4.921, "c": 16.193}, "sites": [["Ag", "8d", 0.1172, 0.2708, 0.0385], ["Si", "8d", 0.1078, 0.265, 0.8381], ["O", "4c", 0, 0.7966, 0.25], ["O", "8d", 0.0445, 0.1962, 0.5859], ["O", "8d", 0.1749, 0.4142, 0.3432]], "relaxed_in": "r²SCAN", "starting_structure": "a calculated one from the Materials Project"}, "ground_state": {"method": "r²SCAN", "program": "dft", "energy_above_hull_meV_per_atom": 40, "magnetic_order": "none"}, "notes_on_the_results": {"notes": ["Every transition is moved up by 1.21 eV, which makes the least direct gap 3.18 eV, as in HSE06. The band gap in HSE06 is 2.86 eV, and without phonons nothing is absorbed between the two.", "The transition across r²SCAN's least direct gap, at Γ, is weak: its Kane energy 2|p|²/m is 0.16 eV, as a mean over polarisations (0.07 along a, 0.00 along b and 0.42 along c). That is summed over the 2 transitions within about 0.03 eV of the lowest. The first transition at that point whose mean Kane energy is 1 eV or more lies 2.94 eV higher.", "Some polarisation reaches 1 per μm at 3.21 eV, and at 3.53 eV all of them do, a spread of 0.32 eV. By axis, it is first reached at 3.53 eV along a, 3.50 eV along b and 3.21 eV along c.", "Up to 10 eV, the mean ε₂, smoothed by 0.1 eV, has a peak of 2.0 at 7.9 eV.", "Sunlight (AM1.5G) offers 2.7 mA/cm² above the band gap of 2.86 eV, of which a film 500 nm thick on a mirror, with no reflection at its front, absorbs 0.7 by direct transitions. With only the radiative loss of a perfect absorber with that gap, a film's efficiency would be 1.7%. With so indirect a gap a real film also absorbs with a phonon's help, as silicon does, and could be far more efficient."]}, "run_times": {"this_property": ["HSE06 single point with band energies (36 atoms, 30 k-points, bands at 7 k-points): 60 s on 32 vCPUs (Intel Xeon).", "r²SCAN single point with independent-particle optics (36 atoms, 40 k-points, 20-point k-mesh for the optics, 260 bands, k·p interpolation between the k-points): 7.0 min on 4 vCPUs (Intel Xeon).", "r²SCAN single point with independent-particle optics (36 atoms, 40 k-points, 1 k-point for the optics, 51 empty bands): 2.1 min on 4 vCPUs (Intel Xeon).", "Together these used 68 vCPU-minutes."]}}